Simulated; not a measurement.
{"material": "amorphous Hf₀.₈Y₀.₂O₁.₉ on GaN", "family": "amorphous insulators on GaN and silicon carbide", "design": {"channel": "GaN", "host": "Hf", "guest": "Y", "share": 0.2, "nitrogen": 0}, "what": "one cell of amorphous Hf₀.₈Y₀.₂O₁.₉", "formula": "Hf24Y6O57", "method": "Quenched from the melt with the learned potential PET-MAD, which also gave the vibrations, and relaxed with its cell in r²SCAN (our DFT code). The gap with vibrations is from one snapshot, so its difference from the gap at rest is noisy. A gap is at Γ. It passes over one filled level for every 20 anions, and up to as many empty ones that are spread over fewer than ten atoms. The optical permittivity is from r²SCAN in VASP.", "check_against_measurements": {"summary": "Barriers for holes were compared with 18 photoemission values from three groups, mostly of simple oxides on GaN. A change of insulator within one group's values was 0.63 eV off, against 1.03 eV for predicting no change, but among the metal oxides alone it was hardly better than predicting no change. Barriers for electrons failed the same check (1.6 eV off, no better than no change), and oxynitrides, the interface's own dipole and the other properties are unchecked.", "properties": {"barrier for holes": {"bar": "missed, with an error in a change of 0.63 eV, where 0.5 was allowed and predicting no change gives 1.03", "least_change_taken_as_resolved": "0.65 eV"}}, "failed": {"barrier for electrons": "an error in a change of 1.63 eV, against a bar of 0.50 and 1.60 for predicting no change"}}, "known_limit": "Against 12 measured cases on GaN and SiC, ten of this method's conduction edges were within about 0.8 eV, as often high as low. MgO's was about 3 eV too low, and that of an oxide of Al and Ti 1.5 eV too high. So a change in the barrier for electrons between insulators was no better than predicting none.", "caveats": ["By our own rule, a cell is partly crystallised if its cations' strongest Bragg peak is over half a perfect crystal's. Glassy ones have 0.15 to 0.4 of it, and some lie between.", "The hybrid's gaps of these glasses can miss those of real films by about 2 eV either way. Silica's is 9.9 eV against a measured 8.9 (Afanas'ev and Stesmans, 2000), and MgO's barriers on GaN are 2.3 eV for holes and 0.1 for electrons, against a measured 1.2 and 2.8 (Supardan and colleagues, 2019)."], "quench_ps": 13.8, "partly_crystallised": false, "density_g_cm3": 8.295, "optical_permittivity_zz": 3.958, "gap_ev": {"r2scan": 4.58, "hse06": 5.647, "dielectric_dependent_pbe0": 6.424, "dielectric_dependent_pbe0_with_vibrations": 6.118}, "cations": {"Hf": {"anions_around": 6.208, "median_bond_angstrom": 2.095}, "Y": {"anions_around": 6.667, "median_bond_angstrom": 2.279}}, "largest_force_left_ev_angstrom": 0.057, "structure_from_learned_potential": {"lattice_angstrom": [[10.487, 0.0, 0.0], [0.0, 10.487, 0.0], [0.0, 0.0, 10.487]], "sites_fractional": [["Hf", 0.6741, 0.9638, 0.1651], ["O", 0.1043, 0.8432, 0.4493], ["Hf", 0.6564, 0.0498, 0.7725], ["Hf", 0.4328, 0.3592, 0.469], ["O", 0.9713, 0.3926, 0.8848], ["Hf", 0.4495, 0.0811, 0.9746], ["Y", 0.7495, 0.1221, 0.4215], ["O", 0.8036, 0.7479, 0.957], ["O", 0.2851, 0.2094, 0.2026], ["Hf", 0.3516, 0.3639, 0.0834], ["Y", 0.5943, 0.7544, 0.911], ["O", 0.1746, 0.012, 0.2665], ["Hf", 0.0209, 0.8843, 0.2629], ["O", 0.5746, 0.1969, 0.8621], ["O", 0.6033, 0.565, 0.823], ["O", 0.4436, 0.4093, 0.2775], ["O", 0.7449, 0.6955, 0.5149], ["O", 0.6188, 0.9732, 0.9655], ["O", 0.9076, 0.166, 0.5716], ["Hf", 0.9397, 0.3547, 0.0776], ["O", 0.4285, 0.1658, 0.4265], ["Hf", 0.4958, 0.6037, 0.2098], ["O", 0.022, 0.1616, 0.0731], ["O", 0.1216, 0.6399, 0.5991], ["O", 0.9269, 0.7312, 0.3276], ["Y", 0.4155, 0.5675, 0.7274], ["Hf", 0.2476, 0.3076, 0.7786], ["O", 0.3814, 0.7279, 0.8865], ["O", 0.4735, 0.9894, 0.1565], ["O", 0.2817, 0.9692, 0.9919], ["O", 0.4459, 0.014, 0.7778], ["Hf", 0.3921, 0.0636, 0.5981], ["O", 0.8463, 0.0698, 0.8138], ["O", 0.9279, 0.8934, 0.6193], ["Y", 0.8033, 0.6801, 0.1637], ["Hf", 0.8805, 0.8437, 0.8155], ["O", 0.281, 0.2071, 0.9459], ["Hf", 0.2764, 0.7217, 0.4764], ["O", 0.6009, 0.7491, 0.1312], ["O", 0.9459, 0.5387, 0.1286], ["O", 0.6102, 0.0473, 0.5836], ["O", 0.6683, 0.9325, 0.3534], ["O", 0.9166, 0.6756, 0.7301], ["O", 0.8586, 0.8988, 0.1566], ["O", 0.9304, 0.5161, 0.4942], ["Hf", 0.3601, 0.0492, 0.2915], ["Hf", 0.9139, 0.2504, 0.7434], ["O", 0.1568, 0.2822, 0.4221], ["Y", 0.5871, 0.8259, 0.5164], ["O", 0.1438, 0.7815, 0.1449], ["O", 0.6483, 0.3074, 0.4005], ["O", 0.0678, 0.375, 0.665], ["O", 0.4134, 0.389, 0.8806], ["O", 0.3229, 0.5708, 0.1139], ["O", 0.5447, 0.4669, 0.0695], ["O", 0.4999, 0.2335, 0.0927], ["Hf", 0.1328, 0.581, 0.1604], ["O", 0.0956, 0.1725, 0.7916], ["O", 0.964, 0.0523, 0.36], ["Hf", 0.2208, 0.7857, 0.9609], ["O", 0.7064, 0.1439, 0.212], ["O", 0.1033, 0.6345, 0.9461], ["O", 0.3628, 0.258, 0.6392], ["Y", 0.7252, 0.4888, 0.4872], ["O", 0.2303, 0.4948, 0.7897], ["O", 0.4284, 0.6927, 0.3605], ["O", 0.7515, 0.3494, 0.0408], ["O", 0.1606, 0.5894, 0.3468], ["Hf", 0.6317, 0.3314, 0.2019], ["Hf", 0.0958, 0.1998, 0.2633], ["O", 0.4063, 0.7404, 0.6122], ["O", 0.066, 0.8954, 0.886], ["Hf", 0.6157, 0.3867, 0.8921], ["Hf", 0.1256, 0.0741, 0.9454], ["Hf", 0.0397, 0.0211, 0.5404], ["O", 0.5419, 0.4637, 0.5785], ["Hf", 0.9447, 0.7137, 0.5247], ["O", 0.3042, 0.4963, 0.5239], ["O", 0.9323, 0.3043, 0.2618], ["O", 0.6757, 0.5319, 0.274], ["O", 0.7489, 0.3374, 0.7443], ["Hf", 0.0465, 0.544, 0.7864], ["O", 0.2081, 0.0379, 0.6133], ["O", 0.1474, 0.3887, 0.1174], ["O", 0.3773, 0.9257, 0.4492], ["Hf", 0.1137, 0.4541, 0.4888], ["O", 0.6904, 0.8565, 0.7469]]}, "structure_after_r2scan": {"lattice_angstrom": [[10.412, -0.299, -0.287], [-0.299, 10.689, 0.015], [-0.287, 0.015, 10.322]], "sites_fractional": [["Hf", 0.6771, 0.9548, 0.1718], ["O", 0.1046, 0.8401, 0.4574], ["Hf", 0.6639, 0.0501, 0.7828], ["Hf", 0.393, 0.3457, 0.4627], ["O", 0.9679, 0.394, 0.8862], ["Hf", 0.4605, 0.0781, 0.9713], ["Y", 0.7486, 0.1263, 0.4231], ["O", 0.7991, 0.731, 0.9618], ["O", 0.2638, 0.2185, 0.2025], ["Hf", 0.332, 0.3613, 0.0887], ["Y", 0.5862, 0.7598, 0.9148], ["O", 0.1738, 0.0152, 0.2547], ["Hf", 0.0258, 0.8845, 0.273], ["O", 0.5933, 0.1985, 0.8821], ["O", 0.5948, 0.5793, 0.8197], ["O", 0.4327, 0.4068, 0.2759], ["O", 0.7508, 0.6884, 0.5186], ["O", 0.6251, 0.9705, 0.9671], ["O", 0.9063, 0.1694, 0.5703], ["Hf", 0.9378, 0.3574, 0.0823], ["O", 0.4393, 0.1631, 0.4127], ["Hf", 0.4953, 0.598, 0.2204], ["O", 0.0217, 0.1745, 0.0692], ["O", 0.1313, 0.6312, 0.6108], ["O", 0.9317, 0.723, 0.3289], ["Y", 0.4006, 0.5738, 0.7236], ["Hf", 0.2512, 0.312, 0.7476], ["O", 0.3688, 0.7497, 0.8943], ["O", 0.474, 0.97, 0.1479], ["O", 0.2732, 0.9987, 0.9921], ["O", 0.4551, 0.0161, 0.7779], ["Hf", 0.401, 0.0503, 0.5869], ["O", 0.8473, 0.1101, 0.8267], ["O", 0.931, 0.8856, 0.629], ["Y", 0.802, 0.6665, 0.1664], ["Hf", 0.8833, 0.8146, 0.8201], ["O", 0.2733, 0.2317, 0.9318], ["Hf", 0.2876, 0.7565, 0.4604], ["O", 0.6014, 0.7406, 0.1326], ["O", 0.9512, 0.5381, 0.137], ["O", 0.6147, 0.042, 0.5877], ["O", 0.6802, 0.9293, 0.3621], ["O", 0.9223, 0.66, 0.7338], ["O", 0.8598, 0.8948, 0.1625], ["O", 0.9274, 0.5162, 0.4911], ["Hf", 0.364, 0.0647, 0.261], ["Hf", 0.9049, 0.2679, 0.7352], ["O", 0.1745, 0.3017, 0.4146], ["Y", 0.605, 0.8187, 0.5205], ["O", 0.1588, 0.7869, 0.1616], ["O", 0.669, 0.306, 0.3918], ["O", 0.0631, 0.3806, 0.6673], ["O", 0.4392, 0.377, 0.7958], ["O", 0.3261, 0.5732, 0.1157], ["O", 0.5202, 0.4394, 0.0509], ["O", 0.4716, 0.2105, 0.1189], ["Hf", 0.1405, 0.5895, 0.162], ["O", 0.0942, 0.1588, 0.7541], ["O", 0.9797, 0.0483, 0.3787], ["Hf", 0.2184, 0.8099, 0.973], ["O", 0.7015, 0.1372, 0.2062], ["O", 0.1031, 0.6523, 0.9529], ["O", 0.3544, 0.2239, 0.6198], ["Y", 0.715, 0.4773, 0.5063], ["O", 0.239, 0.4831, 0.8377], ["O", 0.4445, 0.6989, 0.3648], ["O", 0.7464, 0.3626, 0.0452], ["O", 0.1839, 0.5934, 0.3585], ["Hf", 0.6267, 0.3251, 0.1971], ["Hf", 0.0854, 0.1915, 0.2727], ["O", 0.411, 0.7546, 0.61], ["O", 0.0555, 0.9064, 0.8951], ["Hf", 0.6133, 0.3959, 0.8725], ["Hf", 0.1163, 0.0939, 0.9349], ["Hf", 0.041, 0.0267, 0.5738], ["O", 0.5149, 0.4723, 0.5436], ["Hf", 0.9508, 0.7083, 0.5277], ["O", 0.2824, 0.4463, 0.5848], ["O", 0.9342, 0.298, 0.267], ["O", 0.6703, 0.5228, 0.2665], ["O", 0.7434, 0.3598, 0.7124], ["Hf", 0.0631, 0.5413, 0.7957], ["O", 0.2214, 0.0006, 0.6176], ["O", 0.1429, 0.4033, 0.1169], ["O", 0.3729, 0.9291, 0.4207], ["Hf", 0.1071, 0.4624, 0.4879], ["O", 0.7002, 0.8603, 0.7542]]}, "run_times": ["r²SCAN and HSE06 on the channel's crystal in our DFT code (4 atoms): 11 s on 16 vCPUs (Intel Xeon).", "melt, quench and vibrations of the glass with PET-MAD, 6 runs (87 atoms): 1,227 to 1,283 s each on 4 vCPUs (AMD EPYC).", "r²SCAN relaxation of the glass in our DFT code, 6 runs (87 atoms): 89 to 566 s each on 16 vCPUs (AMD EPYC, Intel Xeon).", "levels of the glass in our DFT code, once with HSE06 and twice with dielectric-dependent PBE0, 6 runs (87 atoms): 328 to 394 s each on 16 vCPUs (AMD EPYC).", "melt and quench of the insulator on the channel with PET-MAD, 10 runs (293 atoms): 897 to 1,518 s each on 16 vCPUs (AMD EPYC, Intel Xeon).", "r²SCAN relaxation of the stack in our DFT code, 10 runs (383 atoms): 543 to 1,703 s each on 16 vCPUs (Intel Xeon)."]}